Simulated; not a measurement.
{"formula": "Ni31Si12", "space_group": "P321", "property": "the elastic constants, and the bulk, shear and Young's moduli, in a hybrid", "method": {"name": "small strains in a hybrid, starting from the crystal as relaxed in B3LYP", "program": "dft", "run_in": "B3LYP", "as_run": ["The DFT code strained the relaxed crystal in B3LYP. Its stresses are corrected for a coarse k-mesh by runs of r²SCAN. r²SCAN has next to no gap there, so a second coarse mesh checks that correction. With unscreened exchange a metal's shear constants may be further off."], "in_general": "The crystal is strained slightly along each independent direction, in the hybrid that relaxed it and its own magnetic order. Each cell's atoms are relaxed on a coarse k-mesh, and r²SCAN's change of stress on a fine one corrects for that, except in a magnetic or correlated insulator, or where a strain nearly closes r²SCAN's gap. The moduli are Hill's means at 0 K. The DFT code relaxes the crystal and each strained cell's atoms, and gives the stresses. Our own scripts combine them and fit the constants.", "caveats": ["Those differ slightly, which adds to the error of any difference between the runs, and can by itself fail a check."]}, "caution": "Some of these results are doubtful; see the notes after them.", "structure": {"cell": {"a": 6.656, "c": 12.439}, "sites": [["Ni", "1a", 0, 0, 0], ["Ni", "2c", 0, 0, 0.4044], ["Ni", "2d", "1/3", "2/3", 0.0638], ["Ni", "2d", "1/3", "2/3", 0.5766], ["Ni", "6g", 0.0415, 0.3578, 0.1933], ["Ni", "6g", 0.0418, 0.7035, 0.6979], ["Ni", "6g", 0.072, 0.6931, 0.9049], ["Ni", "6g", 0.0899, 0.4201, 0.4066], ["Si", "2c", 0, 0, 0.2132], ["Si", "2d", "1/3", "2/3", 0.2745], ["Si", "2d", "1/3", "2/3", 0.7757], ["Si", "3e", 0.352, 0, 0], ["Si", "3f", 0.6791, 0, 0.5]], "relaxed_in": "B3LYP", "starting_structure": "a measured one from the Crystallography Open Database"}, "values": {"bulk_modulus_in_GPa": 183, "shear_modulus_in_GPa": 47, "Young's_modulus_in_GPa": 129}, "notes_on_the_results": {"notes": ["The DFT code strained the relaxed crystal in B3LYP. Its stresses are corrected for a coarse k-mesh by runs of r²SCAN. r²SCAN has next to no gap there, so a second coarse mesh checks that correction. With unscreened exchange a metal's shear constants may be further off.", "Elastic constants in GPa (atoms relaxed under strains of about 2%, x along a and y in the plane of a and b): C₁₁ = 252, C₁₂ = 159, C₁₃ = 150, C₃₃ = 233, C₄₄ = 48.3, C₁₄ = −6.0.", "A polycrystal, by Hill's mean: bulk modulus 183 GPa, shear modulus 46.8 GPa, Young's modulus 129 GPa, Poisson's ratio 0.38.", "A strain moves atoms by up to 0.08 Å, so a constant may depend on the strain's size.", "With 18 k-points on the coarse mesh in place of 9, the bulk and shear moduli are 183 and 50.8 GPa, and single strains' stiffnesses move by up to 13%.", "Held at B3LYP's lattice and not its own, and with its atoms relaxed, r²SCAN gives a bulk modulus of 180 GPa and a shear modulus of 64.7 GPa."], "on_the_method": {"caveats": ["With 18 k-points on the coarse mesh in place of 9, the bulk and shear moduli are 183 and 50.8 GPa, and single strains' stiffnesses move by up to 13%."]}}, "run_times": {"this_calculation": ["r²SCAN relaxation in a fixed cell for the elastic constants, 5 runs (43 atoms, 405 k-points): from 12 min (5 steps) to 52 min (6 steps) on 16 vCPUs (AMD EPYC), summing to 2.8 h.", "B3LYP relaxation in a fixed cell for the elastic constants, 4 runs (43 atoms, 9 k-points): from 11 min to 23 min (both of those: 6 steps) on 32 vCPUs, summing to 64 min.", "r²SCAN single point for the elastic constants, 8 runs (43 atoms): from 23 s (9 k-points) to 40 s (18 k-points) on 4 vCPUs (AMD EPYC), summing to 4.1 min.", "r²SCAN single point for the elastic constants, 4 runs (43 atoms, 405 k-points): 9.3 to 17 min each on 16 vCPUs (Intel Xeon), summing to 47 min.", "B3LYP single point for the elastic constants, 4 runs (43 atoms, 18 k-points): 3.6 to 8.4 min each on 32 vCPUs, summing to 24 min.", "Together these used 105 vCPU-hours."]}}